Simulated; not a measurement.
{"formula": "CsLiSeO4", "space_group": "P31c", "property": "Bader charges", "method": {"name": "r²SCAN, with Bader's analysis of the density", "program": "our DFT code", "known_error": "In our tests on over 100 crystals, our DFT code's and VASP's mean charges of an element differed by 0.01 e in the median, and by about 0.3 e at most, in perchlorates, where our DFT code's match a calculation with all the electrons."}, "notes": ["A Bader charge is not an oxidation state: in a salt it's usually smaller, and in an alloy it also counts how the atoms share the space.", "Our own script averages the atoms' charges, and gives any maximum of the density on a bond between two like atoms of a non-metal or metalloid to those atoms.", "The remaining notes are on the crystal's structure and ground state.", "The gap in r²SCAN is typically 20 to 30% too narrow, by our tests."], "values": {"mean_charges_e": {"Cs": 0.9, "Li": 0.91, "Se": 2.99, "O": -1.2}, "mean_basin_volumes_Å3": {"Cs": 35.3, "Li": 3.2, "Se": 8.3, "O": 18.4}}, "structure": {"cell": {"a": 5.565, "c": 9.365}, "sites": [["Cs", "2a", 0, 0, 0], ["Li", "2b", "1/3", "2/3", 0.1808], ["Se", "2b", "1/3", "2/3", 0.7941], ["O", "2b", "1/3", "2/3", 0.9697], ["O", "6c", 0.0347, 0.411, 0.7374]], "relaxed_in": "r²SCAN", "starting_structure": "a calculated one, made by putting other elements into a structure from the Materials Project or the Crystallography Open Database and relaxing it with the learned potential PET-OMat"}, "ground_state": {"method": "r²SCAN", "program": "our DFT code", "energy_above_hull_meV_per_atom": 0, "magnetic_order": "none"}, "notes_on_the_results": {"notes": ["The basins leave out 4% of the cell, where the density is under 0.001 electrons per bohr³."]}, "run_times": {"this_property": ["Our DFT code, r²SCAN single point with Bader charges (14 atoms, 196 k-points): 33 s on 4 vCPUs (Intel Xeon)."]}}